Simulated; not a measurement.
{"series": "surface segregation, as the face changes (dopant: Bi; crystal: Ge; cover: H)", "what_changes": "the face", "about": "These values are gathered from the members' own records, and the series may have further members that aren't given here. A pair of members is compared in the methods that have both. The methods disagree on it if two put it in opposite orders, each by more than any stated margin, and it's otherwise too close to tell if one is within that margin. Signs are counted likewise. A percentage is null where the mean size is within the margin. Agreement between methods doesn't show that they're right.", "quantities": [{"quantity": "the segregation energy from a deep layer to the lowest site in the outermost layer of the atoms that it replaces, with any cover left in place, in eV", "methods_and_checks": ["Plane-wave PAW DFT on slabs in the DFT code, with no zero-point terms. The structures were relaxed with r²SCAN+rVV10, and any other method is a single point on those. This sort of step missed our check against measurements. Against 6 measured segregation enthalpies on Si(001) and Ge(001), r²SCAN+rVV10 was off by 0.29 eV on average (53% of their mean size), and too low in 4. On the same structures the error was 0.30 eV (53%) in HSE06-D3(BJ), 0.26 eV (47%) in rev-vdW-DF2, 0.28 eV (51%) in RPBE. Of 9 differences over 0.3 eV between those cases, r²SCAN+rVV10 had the right sign in 8, and was off by 0.39 eV (72%) on average. The references are all one laboratory's, from growth that may not have reached equilibrium, and no compound was checked. RPBE has no dispersion term, so can put a state that dispersion binds, as it does a large adsorbed molecule, far too high. The methods' agreement is therefore also counted without it. "], "members": [{"member": "(001)-2×1, in a cell of four dimers", "note": "Its own record lists a doubt.", "r²SCAN+rVV10": -0.33, "HSE06-D3(BJ)": -0.36, "rev-vdW-DF2": -0.16, "RPBE": -0.19}, {"member": "(110)", "note": "On a finer k-mesh, r²SCAN+rVV10 gives -0.16 eV.", "r²SCAN+rVV10": -0.24, "HSE06-D3(BJ)": -0.12, "rev-vdW-DF2": -0.22, "RPBE": -0.31}, {"member": "(111)", "r²SCAN+rVV10": -0.05, "HSE06-D3(BJ)": 0.03, "rev-vdW-DF2": 0.07, "RPBE": 0.03}], "agreement": {"margin": 0.03, "all methods but RPBE": {"on_each_member's_sign": {"agree": 2, "disagree": 1}, "on_each_pair's_order": {"agree": 2, "disagree": 1}}, "all methods": {"on_each_member's_sign": {"agree": 2, "disagree": 1}, "on_each_pair's_order": {"agree": 2, "disagree": 1}}, "HSE06-D3(BJ) against r²SCAN+rVV10": {"on_each_member's_sign": {"agree": 2, "disagree": 0, "too_close_to_tell": 1}, "on_each_pair's_order": {"agree": 3, "disagree": 0}, "mean_difference": 0.0567, "mean_absolute_difference_as_percent_of_the_mean_size": 37.1, "mean_absolute_difference_in_changes_between_members_as_percent_of_their_mean_size": 53.6}, "rev-vdW-DF2 against r²SCAN+rVV10": {"on_each_member's_sign": {"agree": 2, "disagree": 1}, "on_each_pair's_order": {"agree": 2, "disagree": 1}, "mean_difference": 0.103, "mean_absolute_difference_as_percent_of_the_mean_size": 50.0, "mean_absolute_difference_in_changes_between_members_as_percent_of_their_mean_size": 53.6}, "RPBE against r²SCAN+rVV10": {"on_each_member's_sign": {"agree": 2, "disagree": 0, "too_close_to_tell": 1}, "on_each_pair's_order": {"agree": 2, "disagree": 1}, "mean_difference": 0.05, "mean_absolute_difference_as_percent_of_the_mean_size": 46.8, "mean_absolute_difference_in_changes_between_members_as_percent_of_their_mean_size": 75.0}}}, {"quantity": "the segregation energy from a deep layer to the lowest site in the second outermost layer of the atoms that it replaces, with any cover left in place, in eV", "methods_and_checks": ["Plane-wave PAW DFT on slabs in the DFT code, with no zero-point terms. The structures were relaxed with r²SCAN+rVV10, and any other method is a single point on those. This sort of step missed our check against measurements. Against 6 measured segregation enthalpies on Si(001) and Ge(001), r²SCAN+rVV10 was off by 0.29 eV on average (53% of their mean size), and too low in 4. On the same structures the error was 0.30 eV (53%) in HSE06-D3(BJ), 0.26 eV (47%) in rev-vdW-DF2, 0.28 eV (51%) in RPBE. Of 9 differences over 0.3 eV between those cases, r²SCAN+rVV10 had the right sign in 8, and was off by 0.39 eV (72%) on average. The references are all one laboratory's, from growth that may not have reached equilibrium, and no compound was checked. RPBE has no dispersion term, so can put a state that dispersion binds, as it does a large adsorbed molecule, far too high. The methods' agreement is therefore also counted without it. "], "members": [{"member": "(001)-2×1, in a cell of four dimers", "note": "Its own record lists a doubt.", "r²SCAN+rVV10": -0.28, "HSE06-D3(BJ)": -0.26, "rev-vdW-DF2": -0.22, "RPBE": -0.21}, {"member": "(110)", "note": "On a finer k-mesh, r²SCAN+rVV10 gives -0.09 eV.", "r²SCAN+rVV10": -0.16, "HSE06-D3(BJ)": -0.1, "rev-vdW-DF2": -0.11, "RPBE": -0.18}, {"member": "(111)", "r²SCAN+rVV10": 0.07, "HSE06-D3(BJ)": 0.14, "rev-vdW-DF2": 0.11, "RPBE": 0.12}], "agreement": {"margin": 0.03, "all methods but RPBE": {"on_each_member's_sign": {"agree": 3, "disagree": 0}, "on_each_pair's_order": {"agree": 3, "disagree": 0}}, "all methods": {"on_each_member's_sign": {"agree": 3, "disagree": 0}, "on_each_pair's_order": {"agree": 2, "disagree": 0, "too_close_to_tell": 1}}, "HSE06-D3(BJ) against r²SCAN+rVV10": {"on_each_member's_sign": {"agree": 3, "disagree": 0}, "on_each_pair's_order": {"agree": 3, "disagree": 0}, "mean_difference": 0.05, "mean_absolute_difference_as_percent_of_the_mean_size": 29.4, "mean_absolute_difference_in_changes_between_members_as_percent_of_their_mean_size": 14.3}, "rev-vdW-DF2 against r²SCAN+rVV10": {"on_each_member's_sign": {"agree": 3, "disagree": 0}, "on_each_pair's_order": {"agree": 3, "disagree": 0}, "mean_difference": 0.05, "mean_absolute_difference_as_percent_of_the_mean_size": 29.4, "mean_absolute_difference_in_changes_between_members_as_percent_of_their_mean_size": 5.7}, "RPBE against r²SCAN+rVV10": {"on_each_member's_sign": {"agree": 3, "disagree": 0}, "on_each_pair's_order": {"agree": 2, "disagree": 0, "too_close_to_tell": 1}, "mean_difference": 0.0333, "mean_absolute_difference_as_percent_of_the_mean_size": 27.5, "mean_absolute_difference_in_changes_between_members_as_percent_of_their_mean_size": 25.7}}}, {"quantity": "the segregation energy from a deep layer to a bare top site, whose covering atom goes to the gas as half a molecule, in eV", "methods_and_checks": ["Plane-wave PAW DFT on slabs in the DFT code, with no zero-point terms. The structures were relaxed with r²SCAN+rVV10, and any other method is a single point on those. This sort of step missed our check against measurements. Against 6 measured segregation enthalpies on Si(001) and Ge(001), r²SCAN+rVV10 was off by 0.29 eV on average (53% of their mean size), and too low in 4. On the same structures the error was 0.30 eV (53%) in HSE06-D3(BJ), 0.26 eV (47%) in rev-vdW-DF2, 0.28 eV (51%) in RPBE. Of 9 differences over 0.3 eV between those cases, r²SCAN+rVV10 had the right sign in 8, and was off by 0.39 eV (72%) on average. The references are all one laboratory's, from growth that may not have reached equilibrium, and no compound was checked. RPBE has no dispersion term, so can put a state that dispersion binds, as it does a large adsorbed molecule, far too high. The methods' agreement is therefore also counted without it. "], "members": [{"member": "(001)-2×1, in a cell of four dimers", "note": "Its own record lists a doubt.", "r²SCAN+rVV10": -1.69, "HSE06-D3(BJ)": -1.71, "rev-vdW-DF2": -1.5, "RPBE": -1.64}, {"member": "(110)", "note": "On a finer k-mesh, r²SCAN+rVV10 gives -1.62 eV.", "r²SCAN+rVV10": -1.7, "HSE06-D3(BJ)": -1.67, "rev-vdW-DF2": -1.59, "RPBE": -1.7}, {"member": "(111)", "r²SCAN+rVV10": -1.59, "HSE06-D3(BJ)": -1.59, "rev-vdW-DF2": -1.4, "RPBE": -1.53}], "agreement": {"margin": 0.03, "all methods but RPBE": {"on_each_member's_sign": {"agree": 3, "disagree": 0}, "on_each_pair's_order": {"agree": 2, "disagree": 1}}, "all methods": {"on_each_member's_sign": {"agree": 3, "disagree": 0}, "on_each_pair's_order": {"agree": 2, "disagree": 1}}, "HSE06-D3(BJ) against r²SCAN+rVV10": {"on_each_member's_sign": {"agree": 3, "disagree": 0}, "on_each_pair's_order": {"agree": 2, "disagree": 0, "too_close_to_tell": 1}, "mean_difference": 0.00333, "mean_absolute_difference_as_percent_of_the_mean_size": 1.0, "mean_absolute_difference_in_changes_between_members_as_percent_of_their_mean_size": 45.5}, "rev-vdW-DF2 against r²SCAN+rVV10": {"on_each_member's_sign": {"agree": 3, "disagree": 0}, "on_each_pair's_order": {"agree": 2, "disagree": 0, "too_close_to_tell": 1}, "mean_difference": 0.163, "mean_absolute_difference_as_percent_of_the_mean_size": 9.8, "mean_absolute_difference_in_changes_between_members_as_percent_of_their_mean_size": 72.7}, "RPBE against r²SCAN+rVV10": {"on_each_member's_sign": {"agree": 3, "disagree": 0}, "on_each_pair's_order": {"agree": 2, "disagree": 0, "too_close_to_tell": 1}, "mean_difference": 0.0367, "mean_absolute_difference_as_percent_of_the_mean_size": 2.2, "mean_absolute_difference_in_changes_between_members_as_percent_of_their_mean_size": 54.5}}}]}